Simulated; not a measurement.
{"formula": "Na2UO4", "space_group": "Cmmm", "property": "spin–orbit splittings at the band edges", "method": {"name": "r²SCAN with spin–orbit coupling", "program": "dft", "known_error": "In our tests on 11 semiconductors with no atom heavier than tellurium, r²SCAN's split-off energies were typically 5% under the measured ones (in Carrier and Wei, arXiv:cond-mat/0403409), while its gaps are usually too narrow, and its spin splittings have had only one test against measurement (Sakano et al., arXiv:1205.3005)."}, "notes": ["The bands, and so the gap, were made self-consistent with spin–orbit coupling, with no atom moved.", "The crystal has an inversion, which with time reversal keeps every level twofold, so no band's spins are split.", "Coordinates of k are in the reciprocal axes of the conventional cell.", "The remaining notes are on the crystal's structure and ground state.", "Where empty 5f levels set the gap, that in r²SCAN can be far narrower than a hybrid functional's, and we haven't tested it against measurement.", "With spin–orbit coupling a gap in r²SCAN is usually too narrow, so it needn't be nearer the real one than the gap without."], "caution": "The crystal's structure or ground state is in some doubt; see the notes after the results.", "values": {"r²SCAN_gap_without_the_coupling_eV": 2.28, "r²SCAN_gap_with_the_coupling_eV": 1.97, "valence_top_at": "zone-boundary point k = (0, 1, 0)", "conduction_bottom_at": "zone-boundary point k = (0, 1, 0)", "valence_spin_splitting_meV": 0, "valence_spin_splitting_coefficient_α_eV_Å": 0, "conduction_spin_splitting_meV": 0, "conduction_spin_splitting_coefficient_α_eV_Å": 0}, "structure": {"cell": {"a": 6.679, "b": 9.696, "c": 3.491}, "sites": [["Na", "4e", 0.25, 0.25, 0], ["U", "2c", 0.5, 0, 0.5], ["O", "4g", 0.306, 0, 0], ["O", "4j", 0, 0.3004, 0.5]], "relaxed_in": "r²SCAN", "starting_structure": "a calculated one from the Materials Project"}, "ground_state": {"method": "r²SCAN", "program": "dft", "energy_above_hull_meV_per_atom": 56, "magnetic_order": "none"}, "notes_on_the_results": {"notes": ["Without the coupling, the conduction edge at Γ has three levels within 1.19 eV. With it, the second pair of levels there lies 574 meV higher than the first, and the third 1.41 eV higher. The closest fit to one threefold level has a split-off energy of 655 meV. That doesn't count as a value, since they may be unrelated f levels of U.", "Without the coupling, the valence edge isn't a threefold level that lies clear of the other bands, so it gets no split-off energy.", "The remaining notes are on the crystal's structure and ground state.", "The crystal lies 56 meV per atom above another structure of this formula, one from the Materials Project in space group Pbam."]}, "run_times": {"this_property": ["r²SCAN+SOC single point with band energies (7 atoms, 105 k-points, with a search for the band edges over many further k-points): 7 s on 16 vCPUs (AMD EPYC)."]}}